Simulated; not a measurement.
{"formula": "NaCrSe2", "space_group": "R-3m", "property": "refractive index and optical absorption", "method": {"name": "r²SCAN by independent particles, moved to HSE06's gap, without excitons, local fields, phonons or spin–orbit coupling", "program": "dft", "known_error": "We have no test on magnets, and in our tests on 54 other crystals with direct gaps over 1.2 eV, it missed the refractive index measured below the gap by 3% on average."}, "notes": ["In a magnet one shift for all transitions is crude, and those within an ion's own shell, which colour many such crystals, are missing.", "HSE06 can open a false gap in a magnetic chalcogenide, pnictide or intermetallic compound of V, Cr, Fe, Co or Ni that is really a metal, or make a real gap far too wide: in one of our tests three times the measured one.", "The onsets share the error of HSE06's gap. In our tests on 44 magnetic insulators of 3d metals, HSE06 missed the measured gap, mostly an edge of absorption, by 0.7 eV on average, and was usually too wide.", "Coordinates of k are in the reciprocal axes of the conventional cell.", "The remaining notes are on the crystal's structure and ground state.", "r²SCAN can choose the wrong magnetic order, or give one to a crystal that really has none."], "caution": "Some of these results are doubtful; see the notes after them.", "values": {"refractive_index_at_long_wavelengths": 2.77, "electronic_permittivity": 7.68, "refractive_index_at_589_nm": 3.55, "refractive_index_at_589_nm_by_polarisation": {"across c": 3.76, "along c": 3.1}, "birefringence_at_long_wavelengths": 0.317, "birefringence_at_589_nm": 0.657, "abbe_number": null, "onset_of_direct_absorption_at_1_per_μm_eV": 2.07, "onset_above_band_gap_eV": 0.65, "onset_of_direct_absorption_at_10_per_μm_eV": 2.3, "direct_absorption_at_589_nm_per_μm": 2.4, "efficiency_of_an_ideal_solar_cell_0.5_μm_thick_by_direct_absorption_percent": 13.1}, "structure": {"cell": {"a": 3.762, "c": 20.287}, "sites": [["Na", "3a", 0, 0, 0], ["Cr", "3b", 0, 0, 0.5], ["Se", "6c", 0, 0, 0.2342]], "relaxed_in": "r²SCAN", "starting_structure": "a measured one from the Crystallography Open Database"}, "ground_state": {"method": "r²SCAN", "program": "dft", "energy_above_hull_meV_per_atom": 0, "magnetic_order": "ferromagnetic", "kind_of_order_is_decided_in_this_method": false}, "notes_on_the_results": {"notes": ["Every transition is moved up by 0.59 eV, which makes the least direct gap 2.07 eV, as in HSE06. The band gap in HSE06 is 1.43 eV, and without phonons nothing is absorbed between the two.", "The transition across r²SCAN's least direct gap, at a point near k = (0.21, 0, 0.83), is weak: its Kane energy 2|p|²/m is 0.94 eV, as a mean over polarisations (1.4 across c and 0.00 along c). The first transition at that point whose mean Kane energy is 1 eV or more lies 0.70 eV higher.", "The polarisations' onsets lie close together: their spread, from where one reaches 1 per μm to where all do, is 0.07 eV.", "Up to 9 eV, the mean ε₂, smoothed, has peaks of 7.1 at 2.5 eV, 9.1 at 3.1 eV, 8.8 at 4.7 eV and 5.5 at 8.4 eV.", "Light of 589 nm lies above the direct gap, so the index there is the real part of a complex one, which we haven't tested and which can change fast with the wavelength. The mean index rises by 0.1751 from 656 to 486 nm, for an Abbe number of 14.6, which doesn't count, since the crystal absorbs at or near those wavelengths.", "Sunlight (AM1.5G) offers 31.8 mA/cm² above the band gap of 1.43 eV, of which a film 500 nm thick on a mirror, with no reflection at its front, absorbs 12.9 by direct transitions. With only the radiative loss of a perfect absorber with that gap, a film's efficiency would be 13.1%. With so indirect a gap a real film also absorbs with a phonon's help, as silicon does, and could be far more efficient.", "The remaining notes are on the crystal's structure and ground state.", "The magnetic order is undecided, since the lowest states are too close to rank with confidence.", "The gap depends on the order: in r²SCAN and on the same k-points, another state, with opposed spins and no net moment, has a gap that is 0.25 eV wider.", "Without a U, the gap in r²SCAN of a compound with moments on an open d shell can be several times too narrow."]}, "run_times": {"this_property": ["HSE06 single point with band energies (4 atoms, 100 k-points, bands at 5 k-points, spin-polarised): 14 s on 16 vCPUs (AMD EPYC).", "PBEsol+U single point, 6 runs (4 atoms, 32 k-points, spin-polarised): 4 to 6 s each on 4 vCPUs (AMD EPYC), summing to 28 s.", "PBEsol+U search for the lowest filling of the orbitals (4 atoms, 32 k-points, spin-polarised, light settings): 2 s on 4 vCPUs (AMD EPYC).", "HSE06 single point with band energies (4 atoms, 100 k-points, bands at 5 k-points, spin-polarised): 41 s on 16 vCPUs (AMD EPYC).", "r²SCAN single point with independent-particle optics, 2 runs (4 atoms, 512 k-points, spin-polarised): 14 s (1 k-point for the optics, 12 empty bands) and 91 s (22 empty bands) on 4 vCPUs (AMD EPYC).", "Together these used 24 vCPU-minutes."]}}